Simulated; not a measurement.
{"formula": "Fr2RbYbCl6", "space_group": "Fm-3m", "property": "effective masses", "method": {"name": "r²SCAN+rVV10 without spin–orbit coupling or phonons, as the bare bands' conductivity masses, averaged over each edge's carriers at 300 K", "program": "The DFT code and BoltzTraP2 26.3.1"}, "notes": ["The distance to the next band is the least at one k-point, among the states within 0.1 eV of the edge.", "The masses are averaged over magnetic domains.", "A density-of-states mass is that of one band with both spins which would hold as many carriers.", "Spin–orbit coupling on its heavy atoms can change the masses markedly.", "Spin–orbit coupling splits a degenerate valence top, and in our tests on nine cubic crystals made the holes' density-of-states mass 1.8 times lighter.", "The moments are held in their order, which a real crystal may have lost at 300 K. Another order, even of nearly the same energy, can halve or double a heavy mass.", "The remaining notes are on the crystal's structure and ground state.", "Nearly all the compounds of Fr from which the hull is built are copies of like elements' compounds, so a missing competing phase is likelier than usual.", "r²SCAN binds trivalent Yb too weakly, by about 0.6 eV for each Yb atom beyond its usual error, and divalent YbCl₂ by 0.4, in our tests against measurement. It also puts Yb's filled 4f levels too high, which narrows the gap of a compound of divalent Yb or closes it.", "Beside the open 4f shell of trivalent Ce, Eu or Yb, the gap in r²SCAN+rVV10 usually opens at the 4f levels, and was 4 to 8 times too narrow in our tests on five oxides.", "With spin–orbit coupling a gap in r²SCAN+rVV10 is usually too narrow, so it needn't be nearer the real one than the gap without.", "r²SCAN+rVV10 can choose the wrong magnetic order, or give one to a crystal that really has none."], "caution": "Some of these results are doubtful; see the notes after them.", "values": {"electron_mass_mₑ": 40, "electron_density_of_states_mass_mₑ": 8.0, "effective_density_of_conduction_states_at_300_K_per_cm3": 5.6e+20, "conduction_bottom_at": "L", "distance_to_the_next_conduction_band_of_its_spin_eV": 4.49, "distance_to_the_conduction_bottom_of_the_other_spin_eV": 4.56, "hole_mass_mₑ": 7.8, "hole_density_of_states_mass_mₑ": 5.2, "effective_density_of_valence_states_at_300_K_per_cm3": 2.9e+20, "valence_top_at": "Γ", "distance_to_the_next_valence_band_of_its_spin_eV": 0.0, "distance_to_the_valence_top_of_the_other_spin_eV": 0.16}, "structure": {"cell": {"a": 11.258}, "sites": [["Fr", "8c", 0.25, 0.25, 0.25], ["Rb", "4a", 0, 0, 0], ["Yb", "4b", 0.5, 0.5, 0.5], ["Cl", "24e", 0.2706, 0, 0]], "relaxed_in": "r²SCAN+rVV10", "starting_structure": "a guess, made by putting other elements into another crystal's structure, with its cell estimated from like compounds, by learned potentials and a fit to DFT's volumes"}, "ground_state": {"method": "r²SCAN+rVV10", "program": "dft", "energy_above_hull_meV_per_atom": 17, "magnetic_order": "ferromagnetic", "kind_of_order_is_decided_in_this_method": false}, "notes_on_the_results": {"notes": ["Two bands of one spin meet at the valence top, to within 5 meV.", "The gap of these bands, 0.80 eV, is well under HSE06's, 3.89, so their edges may be other states than the real ones, or have other shapes.", "The remaining notes are on the crystal's structure and ground state.", "The magnetic order is undecided, since the lowest states are too close to rank with confidence. The spins lie 7.9 Å or more apart and hardly couple, so they would be paramagnetic at all but the lowest temperatures.", "A distortion to a lower symmetry strains the crystal by up to 1.5%, which is averaged out in the structure that is given."], "on_the_method": {"known_error": "We have no test on magnets or on bands as narrow as its electrons' and holes', whose masses depend strongly on the functional, and whose real carriers often hop as small polarons."}}, "run_times": {"this_property": ["r²SCAN+rVV10 single point with band energies, 5 runs (10 atoms, 5×5×5 k-mesh, spin-polarised): from 69 s (bands at 26 k-points) to 2.2 min (bands at 320 k-points) on 16 vCPUs (Intel Xeon), summing to 8.1 min.", "BoltzTraP2, band interpolation and Boltzmann transport (10 atoms, 15 bands, 42 irreducible k-points): 6 s on 4 vCPUs (Intel Xeon).", "Together these used 2.2 vCPU-hours."]}}